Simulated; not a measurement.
{"formula": "W2SeS3", "space_group": "Pm", "property": "point defect", "of": {"defect": "N on Se's site"}, "method": {"name": "HSE06 supercell at one k-point, with the atoms held where r²SCAN+rVV10 left them after a search in PBEsol, and corrected for its size", "program": "VASP 6.6.1, with our DFT code for the band gap and the permittivities, our DFT code for the step to the valence-band top, and pydefect 0.10.1 for the correction", "known_error": "Only two deep acceptors' levels were checked, which were 0.06 and 0.13 eV deeper than measured. Any check of this hybrid's levels against measurement, here or in the notes, used r²SCAN's step from the supercell's highest filled level to the valence-band top. None was repeated with the hybrid's own step, which is used here. That step is calculated in our DFT code, and is taken to be the same in VASP."}, "notes": ["Charges from +1 to −1 were calculated, in a supercell of 48 atoms whose images lie 9.7 Å apart. There, at one mean-value k-point, away from Γ, VASP relaxed six defect structures with PBEsol, and then, with r²SCAN+rVV10, the best at each charge that the defect held. A relaxation stops, often at its first step in the second functional, once it is predicted to gain under 4 meV more in the first or 8 meV in the second, and that gain is counted. One that runs out of steps may have up to 50 meV left. The size correction (after Kumagai and Oba) uses a static permittivity of 5.7 to 13.7 by axis.", "Only the nearest neighbours are listed, so longer bonds may be left out.", "The remaining notes are on the crystal's structure and ground state.", "The gap in r²SCAN+rVV10 is typically 20 to 30% too narrow, by our tests.", "With spin–orbit coupling a gap in r²SCAN+rVV10 is usually too narrow, so it needn't be nearer the real one than the gap without."], "caution": "Some of these results are doubtful; see the notes after them.", "structure": {"cell": {"a": 5.544, "b": 3.204, "c": 7.343, "beta": 120.31}, "sites": [["W", "1a", 0, 0, 0], ["W", "1b", 0.4943, 0.5, 0.9994], ["Se", "1a", 0.8442, 0, 0.2696], ["S", "1a", 0.5032, 0, 0.758], ["S", "1b", -0.0016, 0.5, 0.7539], ["S", "1b", 0.3274, 0.5, 0.2443]], "relaxed_in": "r²SCAN+rVV10", "starting_structure": "a calculated one from the Open Quantum Materials Database"}, "values": {"host_band_gap_eV": 1.54, "stable_charges": [0, -1], "transition_levels": [{"charges": "0/-1", "above_valence_band_eV": null, "below_conduction_band_eV": null}]}, "ground_state": {"method": "r²SCAN+rVV10", "program": "our DFT code", "energy_above_hull_meV_per_atom": 3, "magnetic_order": "none"}, "notes_on_the_results": {"notes": ["VASP then ran HSE06 on three of the defect's structures and on the perfect cell, with the atoms held. Those are the states that were stable in r²SCAN or might become so, and the hybrid hasn't tested any other charge. The valence-band top is the perfect cell's highest level, moved by HSE06's own step from its k-point to the true top, and the gap of 1.5 eV is HSE06's by our DFT code. These values leave out spin–orbit coupling, which narrows the ground state's gap by 0.13 eV. The step from the perfect cell's highest filled level to the valence-band top is 0.48 eV, by two HSE06 runs in our DFT code on r²SCAN+rVV10's structures: the perfect supercell at its one k-point, and the crystal's own cell on a k-mesh. Having only one k-point shifts that level, usually downwards through the exact exchange, and counting the step from it cancels that error.", "A carrier is widely spread in the hybrid. In so small a cell its exchange with itself and the size correction then make its level too deep, so that isn't settled. In our tests such acceptors came out 0.15 to 0.35 eV deeper than measured.", "As the Fermi level rises through the gap, the defect's charge goes from 0 to −1. (0/−1) isn't settled, and came out 0.26 eV above the valence-band top and 1.28 eV below the conduction-band bottom. No positive state was found to be stable in the gap (though the crossing (+1/0) lies only 0.20 eV inside the valence band).", "At a charge of −1, it has 3 W at 2.03 Å, where Se had 3 W at 2.53 Å, and lies 0.7 Å off the site. At a charge of 0, with one unpaired electron, it has 3 W at 2.02 Å, where Se had 3 W at 2.53 Å, and lies 0.8 Å off the site.", "At a charge of 0 a carrier has a wide orbital, which in so small a cell gains up to 0.15 eV too much by exchange with itself, so it may be bound that much less.", "The remaining notes are on the crystal's structure and ground state.", "The crystal's relaxation moved far from the starting structure."]}, "run_times": {"this_property": ["Our DFT code, r²SCAN single point, 2 runs (6 atoms): 7 s (72 k-points) and 13 s (320 k-points) on 4 vCPUs (AMD EPYC).", "Our DFT code, r²SCAN single point with band energies, 3 runs (6 atoms): from 6 s (180 k-points, bands at 4 k-points) to 18 s (72 k-points, bands at 165 k-points) on 4 vCPUs (AMD EPYC), summing to 33 s.", "Our DFT code, HSE06 single point with band energies (6 atoms, 144 k-points, bands at 3 k-points): 67 s on 16 vCPUs (AMD EPYC).", "Our DFT code, r²SCAN DFPT Γ-point phonons, permittivity and Born charges with their ground state (6 atoms, 140 k-points, further k-points of its own for the field's response): 30 s on 16 vCPUs (AMD EPYC).", "pydefect, finite-size charge corrections, 8 runs: 2 to 3 s each on 4 vCPUs, summing to 19 s.", "Our DFT code, HSE06 single point of the perfect supercell for the step to the valence-band top (48 atoms, 1 k-point): 14 s on 16 vCPUs (Intel Xeon).", "Our DFT code, HSE06 single point with band edges for the step to the valence-band top (6 atoms, 192 k-points): 16 s on 16 vCPUs (Intel Xeon).", "Its runs, timed or not, include those on the perfect crystal, and the semilocal search for the defect's structures."]}}